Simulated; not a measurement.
{"formula": "YAgHg2F8", "space_group": "I422", "property": "refractive index and optical absorption", "method": {"name": "r²SCAN by independent particles, moved to HSE06's gap, without excitons, local fields, phonons or spin–orbit coupling", "program": "dft", "known_error": "In our tests on 54 crystals with direct gaps over 1.2 eV, it missed the refractive index measured below the gap by 3% on average, while Abbe numbers were about a quarter too high, and absorption near the edge was often only half the measured."}, "notes": ["The onsets share the error of HSE06's gap. In our tests on 80 compounds of Cu or Ag, HSE06 missed the measured gap by 0.35 eV on average, and was usually too narrow.", "The remaining notes are on the crystal's structure and ground state.", "r²SCAN puts Cu's and Ag's filled d levels too high, so such a compound's gap is typically 1 to 2 eV too narrow, and can close.", "With spin–orbit coupling a gap in r²SCAN is usually too narrow, so it needn't be nearer the real one than the gap without."], "caution": "Some of these results are doubtful; see the notes after them.", "values": {"refractive_index_at_long_wavelengths": 1.67, "electronic_permittivity": 2.78, "refractive_index_at_589_nm": 1.69, "refractive_index_at_589_nm_by_polarisation": {"across c": 1.69, "along c": 1.7}, "birefringence_at_long_wavelengths": 0.006, "birefringence_at_589_nm": 0.006, "abbe_number": null, "onset_of_direct_absorption_at_1_per_μm_eV": 3.46, "onset_above_band_gap_eV": 0.94, "onset_of_direct_absorption_at_10_per_μm_eV": 5.98, "direct_absorption_at_589_nm_per_μm": 0, "efficiency_of_an_ideal_solar_cell_0.5_μm_thick_by_direct_absorption_percent": 2.7}, "structure": {"cell": {"a": 5.611, "c": 10.94}, "sites": [["Ag", "2a", 0, 0, 0], ["Y", "2b", 0, 0, 0.5], ["Hg", "4d", 0, 0.5, 0.25], ["F", "16k", 0.2115, 0.2537, 0.6224]], "relaxed_in": "r²SCAN", "starting_structure": "a calculated one, made by putting other elements into a structure from the Materials Project or the Crystallography Open Database and relaxing it with the learned potential PET-OMat"}, "ground_state": {"method": "r²SCAN", "program": "dft", "energy_above_hull_meV_per_atom": 24, "magnetic_order": "none"}, "notes_on_the_results": {"notes": ["Every transition is moved up by 1.51 eV, which makes the least direct gap 2.53 eV, as in HSE06. That is also its band gap, to within 0.02 eV.", "The transition across r²SCAN's least direct gap, at Γ, is forbidden or nearly so: its Kane energy 2|p|²/m is under 0.01 eV. The first transition at that point whose mean Kane energy is 1 eV or more lies 3.04 eV higher.", "Direct absorption that is under 1 per μm, but can still matter in a thick piece, begins at the least direct gap of 2.53 eV.", "The polarisations' onsets lie close together: their spread, from where one reaches 1 per μm to where all do, is 0.07 eV.", "Up to 10 eV, the mean ε₂, smoothed by 0.1 eV, has peaks of 1.6 at 7.3 eV and 1.8 at 9.0 eV.", "The mean index rises by 0.0215 from 656 to 486 nm, for an Abbe number of 32.2, which doesn't count, since the crystal absorbs at or near those wavelengths.", "Sunlight (AM1.5G) offers 5.9 mA/cm² above the band gap of 2.52 eV, of which a film 500 nm thick on a mirror, with no reflection at its front, absorbs 1.4. With only the radiative loss of a perfect absorber with that gap, a film's efficiency would be 2.7%. That is as uncertain as the absorption near the edge.", "The shift exceeds the gap that it corrects, so the strength of the absorption near the edge is uncertain. If p, d or f levels of Hg form a band edge, spin–orbit coupling mixes them, which can brighten a weak or forbidden transition, though not one that parity forbids.", "Spin–orbit coupling, which is left out, narrows the least direct gap by 0.10 eV, and may move the onsets by as much."]}, "run_times": {"this_property": ["HSE06 single point with band energies (12 atoms, 5×5×5 k-mesh, bands at 5 k-points): 29 s on 16 vCPUs (Intel Xeon 6975P-C).", "r²SCAN single point with independent-particle optics (12 atoms, 5×5×5 k-mesh, 106 bands, k·p interpolation between the k-points): 53 s on 4 vCPUs (Intel Xeon).", "r²SCAN single point with independent-particle optics (12 atoms, 5×5×5 k-mesh, 1 k-point for the optics, 22 empty bands): 19 s on 4 vCPUs (Intel Xeon).", "Together these used 13 vCPU-minutes."]}}